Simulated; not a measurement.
{"material": "amorphous Al₂O₃ on monolayer MoTe₂", "family": "amorphous insulators on monolayer channels", "design": {"channel": "MoTe2", "host": "Al", "guest": null, "share": 0.2, "nitrogen": 0}, "what": "one periodic stack of amorphous Al₂O₃ and monolayer MoTe₂, with two interfaces", "formula": "Al68Mo12H8O106Te24", "method": "A stack is periodic, with one perfect trigonal prismatic sheet of 12 formula units between the two faces of a film of the insulator. The film was melted and quenched alone by the learned potential PET-MAD, with every mass set to 25 u, and four hydrogens on each face, which extra anions balance (two H₂O in an oxide). Restraints kept it within 21 Å, the anions apart, and each hydrogen on an anion near its face. That potential, with D3's dispersion, laid the sheet on the film and set the stack's height. Then r²SCAN+rVV10 relaxed its atoms for up to about eight steps at Γ, and r²SCAN at one other k-point lined up the sheet and the film's middle by the potentials at their atoms. The insulator's edges are medians over 6 cells of the glass alone, which PET-MAD quenched and r²SCAN relaxed. They are from PBE0 with 1/ε∞ of exact exchange, in one snapshot of PET-MAD's zero-point and 300 K vibrations. The sheet is cut from the 2H crystal, as r²SCAN+rVV10 relaxes that. Its edges are the free sheet's in HSE06, each moved as spin–orbit coupling moves r²SCAN's. The code is our DFT code, but for the crystal, the spin–orbit shifts and the glass's ε∞, which are VASP's.", "check_against_measurements": {"summary": "This method failed its check, against 20 barriers for holes by photoemission on MoS₂ and WS₂ of one or more layers. A change of insulator was 1.31 eV off (root mean square), where 0.5 was allowed and predicting no change gives 1.28. The values were 1.0 eV off, and the worst, one each of TiO₂ and ZnO, 2.5 eV. Three changes of channel on silica were 0.95 eV off, against 0.57. Six conduction edges by internal photoemission were from 0.4 eV too low to 1.4 eV too high. These figures are from before hydrogen was tethered to the anions in the melt. The channel's gap, which the barrier for electrons subtracts, is unchecked, as are the density, the permittivity and the bonds.", "properties": {}}, "caveats": ["The barriers rest on the dipoles of the film's faces, which the potential and the assumed amount of hydrogen set, and the standard errors leave that out. The potential feels no long-range field, and nothing keeps a film unpolarised. So a stack's barriers are for the film's middle, between faces whose own can differ by 2 eV. An insulator that is grown on a sheet may meet it quite differently, and its screening of the sheet's gap isn't included.", "A stack has a gap if r²SCAN gives it over 0.3 eV at its one k-point. The others are averaged in, and the mean is unsound if they are the majority.", "By our own rule, a cell is partly crystallised if its cations' strongest Bragg peak is over half a perfect crystal's. Glassy ones have 0.15 to 0.4 of it, and some lie between.", "The hybrid's gaps of these glasses can miss those of real films by about 2 eV either way. Silica's is 9.9 eV against a measured 8.9 (Afanas'ev and Stesmans, 2000).", "The quick quench leaves defects in some films, such as molecules of water, or silicon with under four anions."], "this_stack": {"electron_barrier_ev": 1.483, "hole_barrier_ev": 4.394, "r2scan_gap_at_one_k_point_ev": 1.508}, "mean_of_all_stacks": {"electron_barrier_ev": 1.482, "hole_barrier_ev": 4.395, "percent_with_a_gap": 100.0}, "partly_crystallised": false, "strongest_bragg_peak_of_the_cations": 0.152, "closest_pair_across_without_hydrogen": {"atoms": "Te–O", "angstrom": 3.05}, "hydrogens_on_no_anion": 0, "oxygens_with_two_or_more_hydrogens": 0, "quench_ps": 14.1, "structure_from_learned_potential": {"lattice_angstrom": [[12.271, 0.0, 0.0], [-6.135, 10.627, 0.0], [0.0, 0.0, 24.567]], "sites_fractional": [["Mo", 0.1494, 0.6547, 0.0555], ["Te", 0.8169, 0.3221, 0.9809], ["Te", 0.8169, 0.3214, 0.1272], ["Mo", 0.3168, 0.9876, 0.0552], ["Te", 0.9838, 0.6547, 0.9815], ["Te", 0.9819, 0.6548, 0.1285], ["Mo", 0.1493, 0.1549, 0.0557], ["Te", 0.8166, 0.8199, 0.9808], ["Te", 0.8148, 0.8215, 0.1258], ["Mo", 0.3154, 0.4878, 0.0557], ["Te", 0.9846, 0.155, 0.9814], ["Te", 0.9811, 0.154, 0.1275], ["Mo", 0.4836, 0.8216, 0.0547], ["Te", 0.1507, 0.4896, 0.9817], ["Te", 0.1484, 0.4868, 0.1287], ["Mo", 0.4827, 0.3229, 0.0544], ["Te", 0.1508, 0.9881, 0.9827], ["Te", 0.1498, 0.9883, 0.1282], ["Mo", 0.6493, 0.6532, 0.0542], ["Te", 0.3142, 0.3216, 0.9827], ["Te", 0.3161, 0.3209, 0.1286], ["Mo", 0.8159, 0.9884, 0.0533], ["Te", 0.4824, 0.6526, 0.9821], ["Te", 0.4838, 0.6547, 0.1279], ["Mo", 0.6511, 0.1548, 0.0538], ["Te", 0.316, 0.8207, 0.9817], ["Te", 0.3173, 0.8212, 0.1281], ["Mo", 0.8161, 0.4884, 0.0544], ["Te", 0.4819, 0.1543, 0.982], ["Te", 0.4862, 0.1574, 0.1265], ["Mo", 0.9834, 0.821, 0.0546], ["Te", 0.6488, 0.4873, 0.9804], ["Te", 0.6494, 0.4879, 0.1277], ["Mo", 0.9834, 0.3217, 0.0543], ["Te", 0.6486, 0.987, 0.9801], ["Te", 0.6513, 0.9891, 0.1272], ["Al", 0.2235, 0.9986, 0.5655], ["O", 0.4441, 0.2958, 0.2839], ["O", 0.5525, 0.6414, 0.7398], ["Al", 0.2138, 0.3413, 0.3992], ["O", 0.4335, 0.2243, 0.6805], ["Al", 0.6711, 0.2735, 0.3122], ["O", 0.5952, 0.8712, 0.679], ["Al", 0.7141, 0.468, 0.6768], ["Al", 0.3989, 0.1448, 0.2947], ["O", 0.4467, 0.7822, 0.7519], ["Al", 0.7516, 0.2359, 0.4297], ["O", 0.9022, 0.2617, 0.4446], ["O", 0.8592, 0.7213, 0.8197], ["Al", 0.2469, 0.969, 0.4585], ["O", 0.9411, 0.506, 0.3225], ["Al", 0.5113, 0.6549, 0.8209], ["O", 0.3507, 0.5396, 0.7968], ["O", 0.2607, 0.6913, 0.5303], ["Al", 0.6717, 0.2834, 0.7862], ["O", 0.0013, 0.9342, 0.3565], ["Al", 0.4179, 0.7882, 0.3368], ["O", 0.4051, 0.9354, 0.832], ["O", 0.6255, 0.3351, 0.6239], ["O", 0.9829, 0.2004, 0.5363], ["O", 0.2123, 0.0779, 0.4267], ["O", 0.2061, 0.3902, 0.7205], ["O", 0.978, 0.9409, 0.6707], ["Al", 0.1958, 0.2142, 0.6041], ["Al", 0.2911, 0.4796, 0.6218], ["Al", 0.491, 0.013, 0.3823], ["O", 0.4271, 0.3824, 0.76], ["O", 0.1765, 0.1285, 0.7322], ["Al", 0.0072, 0.351, 0.5623], ["Al", 0.8886, 0.8549, 0.6151], ["O", 0.0923, 0.6384, 0.6096], ["O", 0.7336, 0.5064, 0.53], ["O", 0.2109, 0.0819, 0.6195], ["O", 0.476, 0.9418, 0.5321], ["O", 0.3952, 0.6545, 0.4517], ["O", 0.9359, 0.9724, 0.7801], ["Al", 0.8089, 0.8203, 0.7959], ["O", 0.1709, 0.2232, 0.3431], ["Al", 0.3922, 0.5071, 0.7305], ["Al", 0.7413, 0.2081, 0.5831], ["Al", 0.4923, 0.0708, 0.4946], ["O", 0.8544, 0.5277, 0.6364], ["O", 0.5666, 0.5668, 0.8508], ["Al", 0.4387, 0.756, 0.6716], ["O", 0.8606, 0.6826, 0.3054], ["Al", 0.0644, 0.125, 0.795], ["O", 0.3512, 0.0217, 0.2429], ["O", 0.5833, 0.1935, 0.8468], ["Al", 0.9049, 0.3485, 0.2977], ["O", 0.3594, 0.886, 0.3293], ["O", 0.6374, 0.8423, 0.4963], ["O", 0.6448, 0.1329, 0.6474], ["O", 0.5422, 0.5218, 0.4759], ["Al", 0.1804, 0.7825, 0.6556], ["O", 0.1246, 0.7616, 0.2768], ["O", 0.8927, 0.2523, 0.6181], ["O", 0.13, 0.1716, 0.232], ["Al", 0.954, 0.4127, 0.7752], ["O", 0.0568, 0.1844, 0.6339], ["O", 0.3431, 0.0661, 0.5161], ["Al", 0.3624, 0.8162, 0.576], ["O", 0.6936, 0.4174, 0.336], ["Al", 0.1994, 0.4069, 0.7933], ["O", 0.7668, 0.2892, 0.2586], ["O", 0.6103, 0.2048, 0.5364], ["O", 0.9748, 0.7953, 0.5804], ["O", 0.8261, 0.7558, 0.4904], ["Al", 0.4731, 0.3553, 0.6337], ["Al", 0.286, 0.2006, 0.8467], ["Al", 0.8536, 0.629, 0.5854], ["O", 0.7033, 0.3483, 0.7182], ["O", 0.2008, 0.7083, 0.8108], ["O", 0.0974, 0.9871, 0.5186], ["O", 0.0667, 0.4076, 0.8137], ["O", 0.5257, 0.1374, 0.3306], ["O", 0.1063, 0.4547, 0.5043], ["O", 0.8609, 0.9431, 0.5666], ["O", 0.3514, 0.5156, 0.5552], ["O", 0.1296, 0.8153, 0.4797], ["Al", 0.8911, 0.9924, 0.7116], ["Al", 0.1614, 0.1345, 0.4828], ["O", 0.0226, 0.3201, 0.2828], ["Al", 0.615, 0.3471, 0.5523], ["O", 0.767, 0.5947, 0.7254], ["O", 0.3818, 0.9818, 0.4327], ["O", 0.3068, 0.4231, 0.4626], ["Al", 0.426, 0.4183, 0.3055], ["O", 0.1018, 0.2089, 0.4423], ["O", 0.5823, 0.4979, 0.6637], ["Al", 0.5979, 0.9112, 0.5522], ["O", 0.4514, 0.6946, 0.3002], ["O", 0.3797, 0.4339, 0.3712], ["Al", 0.0375, 0.4216, 0.4374], ["O", 0.6631, 0.8101, 0.8154], ["O", 0.525, 0.8814, 0.3873], ["O", 0.7682, 0.5812, 0.4068], ["O", 0.1312, 0.0647, 0.8525], ["Al", 0.6783, 0.658, 0.6936], ["O", 0.1275, 0.4193, 0.6167], ["Al", 0.9961, 0.5362, 0.6611], ["Al", 0.9928, 0.8124, 0.5074], ["O", 0.7303, 0.0608, 0.5626], ["Al", 0.6889, 0.0325, 0.6801], ["O", 0.9763, 0.916, 0.2458], ["Al", 0.8624, 0.471, 0.4966], ["O", 0.5519, 0.1378, 0.749], ["O", 0.3281, 0.7947, 0.6493], ["O", 0.1416, 0.4311, 0.3897], ["Al", 0.7074, 0.5919, 0.4712], ["Al", 0.5785, 0.2134, 0.6833], ["O", 0.973, 0.176, 0.7362], ["O", 0.7219, 0.0218, 0.7522], ["O", 0.7362, 0.3662, 0.4495], ["Al", 0.8231, 0.4587, 0.3871], ["Al", 0.5436, 0.7874, 0.4376], ["Al", 0.0753, 0.674, 0.7748], ["O", 0.3224, 0.3511, 0.6345], ["O", 0.6686, 0.4234, 0.8133], ["Al", 0.054, 0.3075, 0.6798], ["O", 0.9582, 0.5079, 0.4337], ["O", 0.0728, 0.6678, 0.7056], ["Al", 0.7159, 0.5685, 0.3365], ["O", 0.9292, 0.5418, 0.7916], ["Al", 0.1255, 0.7055, 0.5415], ["Al", 0.1395, 0.0085, 0.6839], ["O", 0.2444, 0.2437, 0.5348], ["Al", 0.5209, 0.421, 0.8263], ["Al", 0.2775, 0.5618, 0.5034], ["Al", 0.3865, 0.4058, 0.5206], ["O", 0.813, 0.272, 0.7914], ["O", 0.198, 0.2707, 0.8199], ["Al", 0.1353, 0.2759, 0.2801], ["O", 0.4792, 0.3572, 0.5592], ["O", 0.8633, 0.362, 0.5437], ["Al", 0.9811, 0.6501, 0.2957], ["Al", 0.4526, 0.0772, 0.8061], ["Al", 0.2465, 0.9042, 0.292], ["Al", 0.894, 0.8526, 0.3064], ["Al", 0.3627, 0.7876, 0.81], ["Al", 0.3441, 0.2221, 0.738], ["O", 0.4883, 0.7866, 0.592], ["Al", 0.5929, 0.7064, 0.323], ["Al", 0.8006, 0.8887, 0.5002], ["Al", 0.6186, 0.8384, 0.7485], ["Al", 0.849, 0.1502, 0.7843], ["O", 0.6067, 0.1027, 0.4364], ["O", 0.5792, 0.6892, 0.3961], ["O", 0.7917, 0.2869, 0.3608], ["Al", 0.7975, 0.572, 0.7929], ["O", 0.8678, 0.0033, 0.4533], ["O", 0.3506, 0.1392, 0.7963], ["O", 0.7621, 0.822, 0.7228], ["Al", 0.8961, 0.1053, 0.5951], ["O", 0.1922, 0.9069, 0.693], ["O", 0.8214, 0.0284, 0.6571], ["O", 0.2527, 0.0371, 0.3246], ["O", 0.2963, 0.4168, 0.2678], ["O", 0.988, 0.4146, 0.704], ["O", 0.4374, 0.7322, 0.8595], ["O", 0.3808, 0.5908, 0.6701], ["Al", 0.1429, 0.0687, 0.3605], ["O", 0.5806, 0.5583, 0.3066], ["O", 0.4281, 0.3056, 0.874], ["O", 0.9394, 0.1452, 0.84], ["O", 0.9572, 0.6273, 0.5255], ["Al", 0.9507, 0.1586, 0.4674], ["Al", 0.4469, 0.5431, 0.4258], ["O", 0.7406, 0.8192, 0.3085], ["O", 0.2255, 0.8589, 0.5808], ["O", 0.7666, 0.6989, 0.6256], ["H", 0.3011, 0.4978, 0.2705], ["H", 0.9277, 0.8836, 0.213], ["H", 0.0723, 0.0813, 0.2362], ["H", 0.4017, 0.013, 0.215], ["H", 0.498, 0.8046, 0.8799], ["H", 0.1136, 0.9791, 0.8537], ["H", 0.9797, 0.2269, 0.8576], ["H", 0.5612, 0.2383, 0.873]]}, "structure_after_r2scan": {"lattice_angstrom": [[12.271, 0.0, 0.0], [-6.135, 10.627, 0.0], [0.0, 0.0, 24.567]], "sites_fractional": [["Mo", 0.1252, 0.5751, 0.0512], ["Te", 0.7908, 0.2446, 0.9754], ["Te", 0.788, 0.2409, 0.1246], ["Mo", 0.2823, 0.9028, 0.0502], ["Te", 0.9548, 0.5752, 0.9794], ["Te", 0.9542, 0.5743, 0.1232], ["Mo", 0.1231, 0.0729, 0.0525], ["Te", 0.7879, 0.7408, 0.9761], ["Te", 0.7863, 0.741, 0.1241], ["Mo", 0.2836, 0.4047, 0.051], ["Te", 0.9554, 0.0748, 0.9796], ["Te", 0.9519, 0.075, 0.1222], ["Mo", 0.4538, 0.7456, 0.05], ["Te", 0.122, 0.4095, 0.9765], ["Te", 0.1213, 0.408, 0.1252], ["Mo", 0.456, 0.2485, 0.0497], ["Te", 0.1193, 0.9075, 0.9772], ["Te", 0.1215, 0.9068, 0.1257], ["Mo", 0.6244, 0.5748, 0.0503], ["Te", 0.2832, 0.238, 0.9787], ["Te", 0.2894, 0.2421, 0.1252], ["Mo", 0.7837, 0.904, 0.05], ["Te", 0.4535, 0.5741, 0.9786], ["Te", 0.4545, 0.5759, 0.1221], ["Mo", 0.6288, 0.0767, 0.0487], ["Te", 0.2857, 0.7407, 0.9763], ["Te", 0.2888, 0.7425, 0.1248], ["Mo", 0.7843, 0.4043, 0.051], ["Te", 0.4535, 0.0752, 0.9783], ["Te", 0.4581, 0.0764, 0.1179], ["Mo", 0.9542, 0.7449, 0.0513], ["Te", 0.6234, 0.4102, 0.9763], ["Te", 0.6211, 0.4088, 0.1249], ["Mo", 0.9549, 0.2465, 0.0505], ["Te", 0.6221, 0.9082, 0.9759], ["Te", 0.6214, 0.9095, 0.1236], ["Al", 0.2297, 0.0136, 0.566], ["O", 0.4526, 0.3149, 0.2858], ["O", 0.5592, 0.6576, 0.7394], ["Al", 0.2209, 0.3591, 0.4001], ["O", 0.4387, 0.2379, 0.6822], ["Al", 0.6778, 0.2939, 0.3119], ["O", 0.6004, 0.886, 0.6797], ["Al", 0.7216, 0.4823, 0.6782], ["Al", 0.4058, 0.1633, 0.2953], ["O", 0.4526, 0.7966, 0.753], ["Al", 0.7575, 0.2528, 0.4297], ["O", 0.908, 0.2776, 0.4446], ["O", 0.8697, 0.7388, 0.8197], ["Al", 0.2522, 0.9857, 0.4585], ["O", 0.9471, 0.5274, 0.3247], ["Al", 0.5191, 0.6703, 0.8224], ["O", 0.3588, 0.553, 0.7982], ["O", 0.2665, 0.7063, 0.5308], ["Al", 0.6786, 0.2979, 0.7879], ["O", 0.0086, 0.9536, 0.3517], ["Al", 0.423, 0.8067, 0.3343], ["O", 0.4174, 0.952, 0.8339], ["O", 0.6322, 0.3495, 0.6251], ["O", 0.9875, 0.2154, 0.5367], ["O", 0.2131, 0.0919, 0.4275], ["O", 0.2127, 0.4048, 0.7218], ["O", 0.9837, 0.9575, 0.6712], ["Al", 0.2018, 0.2276, 0.6058], ["Al", 0.2941, 0.493, 0.6237], ["Al", 0.4967, 0.0303, 0.3818], ["O", 0.4347, 0.3978, 0.7603], ["O", 0.1828, 0.1416, 0.7335], ["Al", 0.0115, 0.3655, 0.5635], ["Al", 0.893, 0.8697, 0.6162], ["O", 0.0974, 0.6539, 0.6098], ["O", 0.74, 0.5221, 0.5314], ["O", 0.2168, 0.095, 0.621], ["O", 0.4811, 0.9567, 0.5316], ["O", 0.4018, 0.6687, 0.4541], ["O", 0.9414, 0.9875, 0.7808], ["Al", 0.8152, 0.8351, 0.7969], ["O", 0.1778, 0.2418, 0.344], ["Al", 0.3991, 0.522, 0.7316], ["Al", 0.7449, 0.2225, 0.5838], ["Al", 0.4975, 0.0866, 0.4946], ["O", 0.8628, 0.543, 0.6382], ["O", 0.5821, 0.5859, 0.8488], ["Al", 0.4442, 0.7707, 0.6729], ["O", 0.8635, 0.7008, 0.3058], ["Al", 0.0709, 0.1372, 0.7978], ["O", 0.3569, 0.0437, 0.2429], ["O", 0.5891, 0.211, 0.8489], ["Al", 0.9121, 0.3701, 0.2987], ["O", 0.3661, 0.9056, 0.3279], ["O", 0.6443, 0.8605, 0.4952], ["O", 0.6483, 0.146, 0.6482], ["O", 0.5492, 0.5376, 0.4774], ["Al", 0.1861, 0.7942, 0.6564], ["O", 0.1272, 0.7826, 0.2774], ["O", 0.8959, 0.2659, 0.6181], ["O", 0.1251, 0.1844, 0.2333], ["Al", 0.9598, 0.4271, 0.7764], ["O", 0.0625, 0.2007, 0.6345], ["O", 0.3485, 0.0818, 0.5164], ["Al", 0.3691, 0.8317, 0.5763], ["O", 0.6992, 0.4357, 0.3378], ["Al", 0.2064, 0.4217, 0.795], ["O", 0.7764, 0.3145, 0.2589], ["O", 0.6148, 0.2197, 0.537], ["O", 0.9804, 0.8108, 0.5816], ["O", 0.8319, 0.7717, 0.4915], ["Al", 0.4787, 0.3695, 0.6356], ["Al", 0.2917, 0.2166, 0.8514], ["Al", 0.8614, 0.6441, 0.5871], ["O", 0.7097, 0.3617, 0.7194], ["O", 0.2099, 0.7257, 0.8128], ["O", 0.1024, 0.0026, 0.5202], ["O", 0.0742, 0.4242, 0.814], ["O", 0.5336, 0.1559, 0.3308], ["O", 0.1114, 0.4691, 0.5056], ["O", 0.8647, 0.9574, 0.5675], ["O", 0.3532, 0.5277, 0.5569], ["O", 0.1356, 0.832, 0.4806], ["Al", 0.897, 0.0088, 0.7126], ["Al", 0.1643, 0.1493, 0.484], ["O", 0.0302, 0.3412, 0.286], ["Al", 0.6209, 0.3625, 0.5537], ["O", 0.7739, 0.6094, 0.7266], ["O", 0.3876, 0.0011, 0.4322], ["O", 0.3142, 0.437, 0.4638], ["Al", 0.4321, 0.4367, 0.3059], ["O", 0.1086, 0.2276, 0.4435], ["O", 0.5894, 0.5118, 0.6651], ["Al", 0.6036, 0.9266, 0.5519], ["O", 0.456, 0.7101, 0.3003], ["O", 0.3865, 0.4511, 0.372], ["Al", 0.0437, 0.4382, 0.4386], ["O", 0.6693, 0.8253, 0.8157], ["O", 0.5262, 0.895, 0.3871], ["O", 0.7756, 0.5991, 0.4082], ["O", 0.137, 0.0777, 0.8541], ["Al", 0.6853, 0.6725, 0.6946], ["O", 0.1306, 0.4354, 0.6187], ["Al", 0.0048, 0.5473, 0.6614], ["Al", 0.9982, 0.8277, 0.5088], ["O", 0.735, 0.0762, 0.5625], ["Al", 0.6943, 0.047, 0.6813], ["O", 0.9636, 0.9274, 0.2405], ["Al", 0.8682, 0.487, 0.4975], ["O", 0.5571, 0.1528, 0.7509], ["O", 0.3358, 0.8114, 0.6496], ["O", 0.1521, 0.4525, 0.3923], ["Al", 0.7137, 0.6083, 0.4725], ["Al", 0.5839, 0.2271, 0.685], ["O", 0.9786, 0.1902, 0.7372], ["O", 0.7296, 0.0363, 0.7529], ["O", 0.7422, 0.3829, 0.4501], ["Al", 0.8293, 0.4766, 0.388], ["Al", 0.5471, 0.8023, 0.4375], ["Al", 0.085, 0.6894, 0.7759], ["O", 0.3279, 0.3655, 0.6359], ["O", 0.6774, 0.4385, 0.8136], ["Al", 0.0599, 0.3213, 0.6821], ["O", 0.964, 0.5237, 0.4349], ["O", 0.0885, 0.6754, 0.707], ["Al", 0.7211, 0.5862, 0.3378], ["O", 0.9374, 0.5581, 0.7915], ["Al", 0.1318, 0.7212, 0.542], ["Al", 0.1442, 0.0213, 0.6853], ["O", 0.2493, 0.2572, 0.5363], ["Al", 0.5305, 0.438, 0.8261], ["Al", 0.2827, 0.5762, 0.5047], ["Al", 0.3912, 0.4199, 0.5224], ["O", 0.8194, 0.2862, 0.7933], ["O", 0.2037, 0.2844, 0.8214], ["Al", 0.1391, 0.2926, 0.2807], ["O", 0.4851, 0.3731, 0.5609], ["O", 0.8686, 0.3778, 0.5444], ["Al", 0.9852, 0.67, 0.2969], ["Al", 0.459, 0.0931, 0.8088], ["Al", 0.2527, 0.9247, 0.2906], ["Al", 0.8952, 0.87, 0.304], ["Al", 0.3716, 0.8037, 0.812], ["Al", 0.3499, 0.2362, 0.7406], ["O", 0.495, 0.8019, 0.5918], ["Al", 0.5971, 0.7229, 0.3235], ["Al", 0.8065, 0.9045, 0.5006], ["Al", 0.6245, 0.8518, 0.7489], ["Al", 0.8553, 0.1645, 0.786], ["O", 0.6129, 0.1186, 0.4364], ["O", 0.5837, 0.7042, 0.3968], ["O", 0.7986, 0.3063, 0.3611], ["Al", 0.8058, 0.5883, 0.7944], ["O", 0.8799, 0.0193, 0.4543], ["O", 0.3566, 0.1551, 0.7995], ["O", 0.7687, 0.8372, 0.7234], ["Al", 0.9006, 0.1205, 0.5957], ["O", 0.1889, 0.9135, 0.6945], ["O", 0.8268, 0.0439, 0.6578], ["O", 0.261, 0.0559, 0.326], ["O", 0.3013, 0.4307, 0.2679], ["O", 0.9903, 0.4236, 0.705], ["O", 0.4447, 0.7451, 0.8607], ["O", 0.3847, 0.6053, 0.6714], ["Al", 0.1493, 0.0868, 0.3601], ["O", 0.5866, 0.5762, 0.3073], ["O", 0.4372, 0.3268, 0.8743], ["O", 0.9457, 0.1581, 0.8414], ["O", 0.9635, 0.6438, 0.526], ["Al", 0.9566, 0.1749, 0.4678], ["Al", 0.4533, 0.5582, 0.4272], ["O", 0.7435, 0.8396, 0.3104], ["O", 0.2323, 0.8744, 0.5812], ["O", 0.7731, 0.7129, 0.6268], ["H", 0.3071, 0.512, 0.2648], ["H", 0.9049, 0.9011, 0.2108], ["H", 0.0639, 0.0945, 0.2348], ["H", 0.4004, 0.0433, 0.2096], ["H", 0.5034, 0.8152, 0.883], ["H", 0.1177, 0.9917, 0.8575], ["H", 0.9832, 0.2353, 0.8623], ["H", 0.5677, 0.2581, 0.8742]]}, "definitions": "The barrier for holes is the channel's valence edge less the insulator's, and that for electrons is the insulator's conduction edge less the channel's. By our own rule, the glass's valence edge passes over one filled level for every 20 anions, which in oxides usually puts it 0.2 to 0.7 eV under the highest, and with nitrogen can put it further. Its conduction edge passes over up to as many empty levels that are spread over fewer than ten atoms.", "run_times": ["r²SCAN and HSE06 on the channel in our DFT code, 2 runs (3 to 12 atoms): 17 to 235 s each on 16 vCPUs (AMD EPYC, Intel Xeon).", "melt, quench and vibrations of the glass with PET-MAD, 6 runs (125 atoms): 1,840 to 2,189 s each on 4 vCPUs (Intel Xeon).", "r²SCAN relaxation of the glass in our DFT code, 6 runs (125 atoms): 111 to 282 s each on 16 vCPUs (AMD EPYC, Intel Xeon).", "levels of the glass in our DFT code, once with HSE06 and twice with dielectric-dependent PBE0, 6 runs (125 atoms): 141 to 354 s each on 16 vCPUs (AMD EPYC, Intel Xeon).", "melt and quench of the film with PET-MAD, 16 runs (182 atoms): 1,233 to 3,356 s each on 4 vCPUs (AMD EPYC, Intel Xeon).", "relaxation of the sheet on the film with PET-MAD and D3, 16 runs (218 atoms): 474 to 2,019 s each on 4 vCPUs (AMD EPYC, Intel Xeon).", "r²SCAN+rVV10 relaxation of the stack in our DFT code, 16 runs (218 atoms): 85 to 176 s each on 16 vCPUs (AMD EPYC, Intel Xeon)."]}